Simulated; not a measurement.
{"formula": "Pt8Ge", "space_group": "I4/mmm", "property": "relaxed structure and formation energy", "method": {"name": "r²SCAN", "program": "our DFT code", "known_error": "On alloys and other crystals with few anions or none in our tests, it missed measured formation enthalpies by 0.05 eV per atom and volumes by 1.5% on average. Its competing phases and elements may have used one too. Put on one zero, their energies agreed within 0.13 meV per atom in nine of ten, but about one magnetic run in fifty ended in another state."}, "notes": ["A learned potential took the relaxation's first steps, and DFT finished it. No distortion of lower symmetry was looked for, except any that an order of spins or orbitals brings, so the crystal may be unstable against one.", "The values with spin–orbit coupling rest on a further run, with no atom moved. All the others leave it out. In our tests on six compounds, our DFT code and VASP differed by 0.01 eV per atom on average in the coupling's effect on the formation energy.", "The hull is built from a list of measured and predicted phases of these elements, in the same method. Most of those were relaxed by a learned potential and then loosely by DFT, which in a few left the potential's cell as it was.", "In our tests the cohesive energies of 22 transition metals missed by 0.4 eV per atom on average, and a compound carries its elements' errors in proportion.", "The states at the Fermi level are averaged over about 0.1 eV.", "A label such as Pt1 counts that element's sites, in the structure's order.", "The formation energy is relative to fcc Pt and diamond Ge.", "Our list of phases has no other structure of this formula, so none was compared."], "values": {"formation_energy_eV_per_atom": -0.091, "energy_above_hull_meV_per_atom": 52, "cohesive_energy_eV_per_atom": 5.57, "band_gap_eV": 0.0, "states_at_fermi_level_per_eV_per_atom": 1.11, "unenhanced_sommerfeld_coefficient_mJ_per_K2_per_mol_of_atoms": 2.62, "density_g_per_cm3": 19.82, "volume_Å3_per_atom": 15.2, "magnetic_order": "none", "formation_energy_with_spin_orbit_eV_per_atom": -0.078, "band_gap_with_spin_orbit_eV": 0.0, "states_at_fermi_level_with_spin_orbit_per_eV_per_atom": 1.0, "dimensions_of_bonding": 3, "is_polar": false, "nearest_neighbours_Å": {"Pt–Pt": 2.72, "Pt–Ge": 2.75}, "neighbours": {"Pt1": "10 Pt at 2.72 to 2.84 Å and 2 Ge at 2.76 Å [cuboctahedron]", "Pt2": "1 Ge at 2.75 Å and 11 Pt at 2.77 to 2.83 Å [cuboctahedron]", "Ge": "12 Pt (4 at 2.75 and 8 at 2.76 Å) [cuboctahedron]"}, "shortest_distances_of_other_pairs_Å": {"Ge–Ge": 3.95}, "lowest_mixture_of_other_formulas": [{"formula": "Pt", "share_of_atoms": 0.667}, {"formula": "Pt2Ge", "space_group": "I4/mmm", "share_of_atoms": 0.333, "formation_energy_eV_per_atom": -0.428, "structure_is_by_analogy": true}], "energy_above_that_mixture_meV_per_atom": 52}, "structure": {"cell": {"a": 8.323, "c": 3.95}, "sites": [["Pt", "8h", 0.3364, 0.3364, 0], ["Pt", "8i", 0.3301, 0, 0], ["Ge", "2a", 0, 0, 0]], "relaxed_in": "r²SCAN", "before_relaxation": {"source": "a calculated one from the Alexandria database", "space_group": "I4/mmm", "cell": {"a": 8.4, "c": 3.987}, "sites": [["Pt", "8h", 0.3361, 0.3361, 0], ["Pt", "8i", 0.3304, 0, 0], ["Ge", "2a", 0, 0, 0]]}}, "notes_on_the_results": {"notes": ["No lower state came from starting with parallel or opposed spins."]}, "run_times": {"relaxation_and_ground_state": ["The learned potential PET-MAD, first guess at the structure, which DFT may not use (9 atoms): 13 s on 4 vCPUs (AMD EPYC).", "Our DFT code, r²SCAN single point, 8 runs (9 atoms): from 6 s (320 k-points, light settings) to 63 s (320 k-points, spin-polarised, light settings) on 4 vCPUs, summing to 2.2 min.", "Our DFT code, r²SCAN single point, 4 runs (spin-polarised, light settings): from 6 s (9 atoms, 320 k-points) to 14 s (18 atoms, 160 k-points) on 16 vCPUs, summing to 39 s.", "Our DFT code, r²SCAN relaxation, 2 runs (9 atoms, 6 steps): 10 s (320 k-points) and 38 s (648 k-points) on 4 vCPUs.", "Our DFT code, r²SCAN single point with band energies (9 atoms, 320 k-points, bands at 159 k-points): 62 s on 4 vCPUs (AMD EPYC 7R43).", "Our DFT code, r²SCAN single point with density of states (9 atoms, 192 k-points, 1,536-point k-mesh for the density of states): 16 s on 4 vCPUs (Intel Xeon 6975P-C).", "Our DFT code, r²SCAN+SOC single point with density of states (9 atoms, 192 k-points, 1,536-point k-mesh for the density of states): 15 s on 16 vCPUs (AMD EPYC).", "Together these used 33 vCPU-minutes."]}}